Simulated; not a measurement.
{"formula": "Mg2HgSe3", "space_group": "Cc", "property": "point defect", "of": {"defect": "interstitial H"}, "method": {"name": "r²SCAN+rVV10 supercell at one k-point, searched from several starting structures in PBEsol, corrected for its size, and set against HSE06's band edges", "program": "VASP 6.6.1, with our DFT code for the band edges and the permittivity, and pydefect 0.10.1 for the correction", "known_error": "Hydrogen's levels were 0.07 eV from measured ones on average in eight semiconductors; formation energies were 0.5 eV off for Schottky and Frenkel pairs, nearly all in halides, and a like calculation of neutral oxygen vacancies was 0.8 eV off."}, "notes": ["Charges from +1 to −1 were calculated, in a supercell of 48 atoms whose images lie 11.2 Å apart. There, at one mean-value k-point, away from Γ, VASP relaxed eleven defect structures with PBEsol, and then, with r²SCAN+rVV10, the best at each charge that the defect held. A relaxation stops, often at its first step in the second functional, once it is predicted to gain under 4 meV more in the first or 8 meV in the second, and that gain is counted. One that runs out of steps may have up to 50 meV left. The size correction (after Kumagai and Oba) uses a static permittivity of 9.6 to 10.8 by axis.", "H₂ is taken as no richer than at 1000 K and 1 bar, and all else is at 0 K.", "Only its likeliest places were calculated, so a lower one may have been missed. Only the nearest neighbours are listed, so longer bonds may be left out.", "The remaining notes are on the crystal's structure and ground state.", "The gap in r²SCAN+rVV10 is typically 20 to 30% too narrow, by our tests."], "caution": "Some of these results are doubtful; see the notes after them.", "structure": {"cell": {"a": 7.337, "b": 12.709, "c": 7.361, "beta": 109.6}, "sites": [["Mg", "4a", 0, 0.0821, 0], ["Mg", "4a", 0.0043, 0.2491, 0.5003], ["Hg", "4a", 0.0036, 0.4137, -0.0001], ["Se", "4a", 0.3707, 0.0876, 0.116], ["Se", "4a", 0.3745, 0.2571, 0.6309], ["Se", "4a", 0.3896, 0.4161, 0.1309]], "relaxed_in": "r²SCAN+rVV10", "starting_structure": "a calculated one from the Alexandria database"}, "values": {"host_band_gap_eV": 2.2, "stable_charges": [1, -1], "transition_levels": [{"charges": "+1/-1", "above_valence_band_eV": 1.75, "below_conduction_band_eV": 0.45}], "formation_energy_with_fermi_level_at_valence_band_top_eV": {"+1": 0.13, "-1": 3.62}, "formation_energy_with_fermi_level_in_mid_gap_eV": 1.23, "growth_for_these_energies": {"favours_the_defect": "most", "chemical_potentials_from_elements_at_0_K_eV": {"H": -0.71}, "in_equilibrium_with": ["H₂ gas at 1000 K and 1 bar"]}}, "ground_state": {"method": "r²SCAN+rVV10", "program": "our DFT code", "energy_above_hull_meV_per_atom": 33, "magnetic_order": "none"}, "notes_on_the_results": {"notes": ["Aligned by the mean electrostatic potential, HSE06's valence-band top lies 0.30 eV below r²SCAN+rVV10's, and its conduction-band bottom 0.18 eV above r²SCAN+rVV10's, whose gap is 1.72 eV with the supercell's settings. These values leave out spin–orbit coupling, which narrows the ground state's gap by 0.10 eV. Unless it is said below, a deep level stays put while those edges move, so its depth changes by that edge's shift.", "The level (+1/−1) takes more than one electron at once (negative U), and there the charge 0 lies 0.39 eV higher with its electron self-trapped (and its self-interaction taken out).", "At a charge of +1, it has 1 Se at 1.45 Å. At a charge of −1, it has 3 Mg at 1.98 to 2.05 Å.", "These further numbers aren't settled. The distortion that traps the electron costs 0.71 eV, so that its light would peak at 1.43 eV.", "With the Fermi level at the valence-band top, the formation energy is 2.27 eV at a charge of 0. By these runs that charge is never stable."]}, "run_times": {"this_property": ["Our DFT code, r²SCAN single point, 2 runs (12 atoms): 9 s (3×3×3 k-mesh) and 46 s (5×5×5 k-mesh) on 4 vCPUs.", "Our DFT code, r²SCAN single point with band energies, 2 runs (12 atoms, 3×3×3 k-mesh): 12 s (bands at 13 k-points) and 52 s (bands at 78 k-points) on 4 vCPUs.", "Our DFT code, HSE06 single point with band energies (12 atoms, 3×3×3 k-mesh, bands at 2 k-points): 83 s on 16 vCPUs (AMD EPYC).", "Our DFT code, r²SCAN single point with band energies (12 atoms, 4×4×4 k-mesh, bands at 4 k-points): 14 s on 4 vCPUs (AMD EPYC 9R45).", "Our DFT code, r²SCAN DFPT Γ-point phonons, permittivity and Born charges with their ground state (12 atoms, 60 k-points, further k-points of its own for the field's response): 4.9 min on 4 vCPUs (AMD EPYC 9R45).", "pydefect, finite-size charge corrections, 14 runs: 1 to 3 s each on 4 vCPUs, summing to 27 s.", "Its runs, timed or not, include those on the perfect crystal, and any on an element, but not those behind its hull of competing phases."]}}